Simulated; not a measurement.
{"formula": "BaZn2As2", "space_group": "Pnma", "property": "the gap in a hybrid whose exact exchange follows the crystal's screening at every distance", "method": {"name": "a range-separated dielectric-dependent hybrid, starting from the crystal as relaxed in r²SCAN", "program": "dft", "run_in": "DD-RSH-CAM with spin–orbit coupling", "in_general": "DD-RSH-CAM (Chen et al., 2018, Phys. Rev. Materials 2, 073803) has full exact exchange at short range, and at long range a share 1/ε∞, by r²SCAN. Elements beyond Ni bring spin–orbit coupling, except beside some lanthanides. Zero-point motion is omitted. On 37 semiconductors without O or Cu, at measured cells, its mean error was 0.16 eV, and plain HSE06's 0.22. Many oxides' gaps are 0.5 to 1 eV too wide. The DFT code gives the permittivity, the screening and the levels. Our own scripts fit the range, and find the band edges, taking levels between the k-mesh's points from a like hybrid of shorter range."}, "notes": ["The DFT code calculated the crystal as relaxed in r²SCAN, with no atom moved, and made its orbitals self-consistent in the dielectric-dependent hybrid DD-RSH-CAM. Here its share of exact exchange falls from 100% at short range to 8.0% at long range, and the rest is PBE's. The share is half way down when two electrons are 0.39 Å apart."], "values": {"band_gap_by_DD-RSH-CAM_in_eV": 0.69, "excess_of_the_least_direct_gap_over_the_band_gap_by_DD-RSH-CAM_in_eV": 0, "electronic_permittivity_by_r²SCAN": 12.49, "inverse_range_of_the_screening_in_Å⁻¹": 1.23}, "structure": {"cell": {"a": 10.032, "b": 4.246, "c": 10.874}, "sites": [["Ba", "4c", 0.247, 0.25, 0.3262], ["Zn", "4c", 0.048, 0.25, 0.6172], ["Zn", "4c", 0.099, 0.25, 0.0505], ["As", "4c", 0.3504, 0.25, 0.0399], ["As", "4c", 0.4788, 0.25, 0.6595]], "relaxed_in": "r²SCAN", "starting_structure": "a measured one from the Crystallography Open Database"}, "notes_on_the_results": {"notes": ["The share at long range is the inverse of the electronic permittivity, which by perturbation theory in r²SCAN is 12.5, the mean of the principal values 12.3, 12.4 and 12.8.", "The inverse range, μ = 1.23 Å⁻¹, is fitted to the screening, as calculated at 1948 wavevectors in the random-phase approximation on r²SCAN's bands.", "Band gap in DD-RSH-CAM, with spin–orbit coupling: 0.69 eV, direct, at Γ. Without the coupling the band gap is 0.75 eV. The change that the coupling makes was found on a coarser k-mesh."]}, "run_times": {"this_calculation": ["r²SCAN DFPT permittivity and Born charges with their ground state (20 atoms, 84 k-points, further k-points of its own for the field's response): 9.5 min on 16 vCPUs (Intel Xeon).", "RPA@r²SCAN dielectric matrix at one q-point with its ground state (20 atoms, 2 k-points, 1,932 empty bands, 150 eV screening cutoff): 1.8 min on 16 vCPUs (AMD EPYC).", "DD-RSH-CAM single point (20 atoms, 32 k-points): 2.1 min on 32 vCPUs (Intel Xeon).", "DD-RSH-CAM single point (20 atoms, 8 k-points): 93 s on 16 vCPUs (Intel Xeon).", "r²SCAN+SOC single point with band energies (20 atoms, 36 k-points, with a search for the band edges over many further k-points): 65 s on 16 vCPUs (AMD EPYC).", "DD-RSH-CAM's screened stand-in single point with band energies (20 atoms, 8 k-points, bands at 2 k-points): 2.1 min on 16 vCPUs (Intel Xeon).", "DD-RSH-CAM+SOC single point (20 atoms, 8 k-points): 49 min on 16 vCPUs (Intel Xeon).", "Together these used 18 vCPU-hours."]}}